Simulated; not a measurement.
{"formula": "BaHf(PO4)2", "space_group": "P-3", "property": "lattice thermal conductivity", "of": {"temperature_K": 600}, "method": {"name": "the phonons' Boltzmann equation with three-phonon, four-phonon and isotope scattering, and wave-like tunnelling between branches, on forces from r²SCAN", "program": "The DFT code, phono3py 4.13 and FourPhonon 1.3, with our own scripts for the force constants", "known_error": "In our tests near 300 K, some in PBEsol, crystals that were too anharmonic for this method or had imaginary modes came out at 0.3 to 4 times the measured value."}, "notes": ["The crystal is taken as perfectly ordered, and any mixing of its elements on one kind of site, as in a solid solution, would usually lower the conductivity, and greatly if their masses differ widely.", "An element's sites are numbered in the order in which the structure lists them.", "Wavevectors q are in the reciprocal axes of the conventional cell.", "The values leave out spin–orbit coupling.", "The remaining notes are on the crystal's structure and ground state.", "The gap in r²SCAN is typically 20 to 30% too narrow, by our tests."], "caution": "Some of these results are doubtful; see the notes after them.", "values": {"conductivity_W_per_m_K": null}, "structure": {"cell": {"a": 5.118, "c": 7.669}, "sites": [["Ba", "1a", 0, 0, 0], ["Hf", "1b", 0, 0, 0.5], ["P", "2d", "1/3", "2/3", 0.263], ["O", "2d", "1/3", "2/3", 0.0664], ["O", "6g", 0.0997, 0.3523, 0.3333]], "relaxed_in": "r²SCAN", "starting_structure": "a calculated one from the Alexandria database"}, "ground_state": {"method": "r²SCAN", "program": "dft", "energy_above_hull_meV_per_atom": 0, "magnetic_order": "none"}, "notes_on_the_results": {"notes": ["The conductivity isn't settled, since the calculation gives its phonons a mean width of 12.5% of their frequencies, which is too wide for the method, whose limit is 8%. That width may be the method's error, since the crystal has stiff bonds, with phonons up to 1200 cm⁻¹, and where such bonds swing, as in a molecular ion, this method can overstate four-phonon scattering. Without four-phonon scattering, whose calculated rates are unsure once they are so high, the mean width would be 5.4%. The fitted force constants give no imaginary phonon.", "The solution itself came to 0.91 W/(m K), as a mean over directions. That and the figures below may be far off, and count as no values. In our tests, crystals that were too anharmonic mostly came out at 0.4 to 0.9 times their measured conductivities, but CuI at 4 times. The force constants were fitted to the forces in 118 randomly displaced supercells, with Born charges found by perturbation theory with r²SCAN.", "By direction, the solution came to 0.95 W/(m K) in the plane of a and b, and 0.82 along c.", "The heat capacity is 2.49 MJ/(m³ K). In displacements as large as classical thermal motion's, the cubic forces are 19% of the harmonic ones. The strongest bonds set that figure, which says little of a loosely held atom. Over all the modes, most of which carry little heat, the phonons' widths are on average 12.5% of their frequencies, and would be 5.4% without four-phonon scattering. Four-phonon collisions make 41% of the scattering of those that carry the heat.", "Half of the heat is carried by phonons below 73 cm⁻¹, and nine tenths below 529, in a spectrum that reaches 1200 and whose widest gap runs from 625 to 979. Half is carried by free paths of over 0.95 nm, in modes that hold 3.1% of the heat capacity. Half is carried by phonons that are faster than 2.2 km/s, and half by those that live longer than 0.57 ps. These medians follow whichever modes still carry the heat, so more scattering can raise them.", "By frequency, in steps of 100 cm⁻¹ from zero, the shares of the heat are 62, 14, 8, 3, 3, 3, 3, 0, 0 and 0%, with 5% above 1000. By branch, counted from the lowest at each wavevector, the first 6 carry 16, 16, 18, 5, 5 and 2%, and the other 30 together 38%.", "These are the 8 modes with the largest shares of the heat on this mesh of 847 wavevectors, each with its number of equivalent wavevectors, its frequency, speed and lifetime, and their joint share: branch 3 at q = (1/11, 0, 0), ×6, 30 cm⁻¹, 4.5 km/s, 4.2 ps, 6.3%; branch 2 at q = (1/11, 0, 0), ×6, 20 cm⁻¹, 2.7 km/s, 5.9 ps, 3.2%; branch 1 at q = (1/11, 0, 0), ×6, 19 cm⁻¹, 2.9 km/s, 4.1 ps, 2.5%; branch 1 at q = (0, 1/11, 1/7), ×6, 22 cm⁻¹, 2.4 km/s, 5.0 ps, 1.8%; branch 2 at q = (0, 1/11, 1/7), ×6, 30 cm⁻¹, 2.8 km/s, 3.6 ps, 1.8%; branch 2 at q = (1/11, 0, 1/7), ×6, 25 cm⁻¹, 2.5 km/s, 4.1 ps, 1.6%; branch 3 at q = (1/11, 0, 1/7), ×6, 43 cm⁻¹, 4.2 km/s, 1.3 ps, 1.4%; branch 1 at q = (1/11, 0, 1/7), ×6, 22 cm⁻¹, 2.3 km/s, 4.2 ps, 1.4%. The modes nearest Γ also stand for the longer waves that the mesh misses, so their shares, and those of the lowest frequencies, depend on the mesh. The four-phonon rates are sampled at random, so the lifetime and share of a mode that is scattered mostly that way can be far off.", "It would be 48% higher without four-phonon scattering, the same with one isotope of each element, and the same by relaxation times, which treat every collision as resisting the flow. Tunnelling between modes gives 54% of it, or 0.49 W/(m K), which is left out of the shares of the heat above. Our own correction for the longest sound waves, which phono3py's mesh samples poorly, gives 5% of the conductivity. In grains of 100 nm, whose walls scatter every phonon, it is 0.89 W/(m K), or 98% as much. That includes 0.49 W/(m K) of tunnelling, which was calculated again with the walls' scattering added to the modes' widths. Of the heat in those grains, tunnelling aside, half is carried below 76 cm⁻¹ and nine tenths below 530, and the lowest three branches carry 48%. With tunnelling, the conductivity within such a grain is 0.93 W/(m K) along a, 0.93 along b and 0.81 along c. Tunnelling isn't calculated again for the mean values without four-phonon scattering and with one isotope of each element, but is held at 0.49 W/(m K).", "By the fitted force constants, the lowest optical mode at Γ is 63 cm⁻¹, moving the atoms mostly perpendicular to c, with 72% of its kinetic energy on Ba and 18% on Hf; and the lowest mode of the waves that double the cell, at A, is 46 cm⁻¹, moving the atoms mostly perpendicular to c, with 73% of its kinetic energy on Ba and 24% on O (20% on O2). A mode can be low because its atoms are heavy, so these shares needn't show which atom is held most loosely.", "At 600 K its phonons are strongly damped. Heat then also shifts their frequencies, which is left out, and can change the value by a third or more. The widths and the four-phonon share may be too high, and the conductivity too low, since the crystal has stiff bonds, with phonons up to 1200 cm⁻¹, and where such bonds swing, as in a molecular ion, this method can overstate four-phonon scattering.", "A separate calculation of its harmonic spectrum, by frozen waves, found no imaginary mode at its own wavevectors."]}, "run_times": {"this_property": ["Drawing of randomly displaced supercells: 1 s on 4 vCPUs (AMD EPYC).", "r²SCAN single point, 94 runs: from 8 s (36 atoms, 6 k-points) to 75 s (48 atoms, 2×2×2 k-mesh) on 4 vCPUs, summing to 37 min.", "r²SCAN single point, 28 runs (60 atoms): from 5 s to 22 s (both of those: 6 k-points) on 16 vCPUs, summing to 4.8 min.", "r²SCAN DFPT permittivity and Born charges with their ground state (12 atoms, 75 k-points, further k-points of its own for the field's response): 9 s on 16 vCPUs (Intel Xeon).", "phono3py and FourPhonon, phonon Boltzmann transport with three-phonon scattering and randomly sampled four-phonon processes, after a fit of force constants to given forces (12 atoms, 847 three-phonon q-points): 4.7 min on 16 vCPUs (AMD EPYC).", "Together these used 5.1 vCPU-hours."]}}